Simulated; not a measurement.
{"formula": "Sr3Ta2O8", "space_group": "C2/c", "property": "lattice thermal conductivity", "of": {"temperature_K": 300}, "method": {"name": "the phonons' Boltzmann equation with three-phonon, four-phonon and isotope scattering, and wave-like tunnelling between branches, on forces from r²SCAN", "program": "The DFT code, phono3py 4.13 and FourPhonon 1.3, with our own scripts for the force constants", "known_error": "In our test of r²SCAN near 300 K on 44 crystals that are bonded in three dimensions, it lay typically 13% above single crystals' measured values and 50% above polycrystals', and one in ten was off by a factor of 2."}, "notes": ["The crystal is taken as perfectly ordered, and any mixing of its elements on one kind of site, as in a solid solution, would usually lower the conductivity, and greatly if their masses differ widely.", "The conductivity is a mean over directions, for the perfect lattice as it is at 0 K, whether or not that survives to this temperature.", "The force constants were fitted to the forces in 70 randomly displaced supercells, with Born charges found by perturbation theory with r²SCAN.", "The strongest bonds set the cubic forces' share, which says little of a loosely held atom.", "The carriers' medians are weighted by the heat that each mode carries, and that of the free path needn't be the product of the other two. These medians follow whichever modes still carry the heat, so more scattering can raise them.", "Branches are counted from the lowest at each wavevector.", "The phonons' mesh has 250 wavevectors, and a listed mode's share of the heat is that of all its equivalent wavevectors together. The modes nearest Γ also stand for the longer waves that the mesh misses, so their shares, and those of the lowest frequencies, depend on the mesh.", "Tunnelling between branches is in the conductivity, and is left out of the shares of the heat and of the medians.", "An element's sites are numbered in the order in which the structure lists them.", "Wavevectors q are in the reciprocal axes of the conventional cell.", "The values leave out spin–orbit coupling.", "The remaining notes are on the crystal's structure and ground state.", "In a wide-gap oxide of Ti, V, Nb, Ta, Mo or W, the gap in r²SCAN is typically 0 to 15% below the measured edge of absorption, by our tests."], "caution": "The crystal's structure or ground state is in some doubt; see the notes after the results.", "structure": {"cell": {"a": 9.883, "b": 9.081, "c": 9.608, "beta": 112.71}, "sites": [["Sr", "4e", 0, 0.2392, 0.25], ["Sr", "8f", 0.1845, 0.0535, 0.0028], ["Ta", "8f", 0.0669, 0.3571, 0.6227], ["O", "8f", -0.0468, 0.4498, 0.0867], ["O", "8f", 0.0554, 0.1774, 0.521], ["O", "8f", 0.1199, 0.2914, 0.846], ["O", "8f", 0.231, 0.0882, 0.2969]], "relaxed_in": "r²SCAN", "starting_structure": "a calculated one from the Materials Project"}, "values": {"conductivity_W_per_m_K": 4.0, "conductivity_by_axis_W_per_m_K": {"a": 4.0, "b": 3.6, "c": 4.4}, "isotopically_pure_conductivity_W_per_m_K": 4.0, "conductivity_in_100_nm_grains_W_per_m_K": 2.6, "conductivity_by_axis_within_one_100_nm_grain_W_per_m_K": {"a": 2.5, "b": 2.2, "c": 3.1}, "frequency_below_which_heat_is_carried_in_100_nm_grains_cm-1": {"50%": 53, "90%": 170}, "percent_of_heat_by_the_lowest_three_branches_in_100_nm_grains": 69, "lattice_thermal_diffusivity_mm2_per_s": 1.9, "isochoric_heat_capacity_MJ_per_m3_K": 2.14, "heat_carriers": {"median_free_path_nm": 56, "median_speed_km_per_s": 2.6, "median_lifetime_ps": 17, "percent_of_heat_capacity_that_carries_half_the_heat": 0.53}, "frequency_below_which_heat_is_carried_cm-1": {"50%": 42, "90%": 115}, "percent_of_heat_by_frequency_cm-1": {"0 to 25": 20, "25 to 50": 39, "50 to 75": 23, "75 to 100": 6, "100 to 125": 2, "125 to 150": 2, "150 to 175": 2, "175 to 200": 1, "200 to 225": 0, "over 225": 5}, "percent_of_heat_by_branch": {"1": 30, "2": 30, "3": 20, "4": 2, "5": 3, "6": 2, "7 to 78": 13}, "modes_that_carry_the_most_heat": [{"branch": 2, "at": "q = (1/5, 0, 0)", "equivalent_wavevectors": 2, "frequency_cm-1": 20, "speed_km_per_s": 2.8, "lifetime_ps": 120, "percent_of_heat": 3.7}, {"branch": 2, "at": "q = (0, 1/5, 0)", "equivalent_wavevectors": 2, "frequency_cm-1": 19, "speed_km_per_s": 2.6, "lifetime_ps": 110, "percent_of_heat": 3.4}, {"branch": 2, "at": "q = (0, 0, 1/5)", "equivalent_wavevectors": 2, "frequency_cm-1": 21, "speed_km_per_s": 2.8, "lifetime_ps": 94, "percent_of_heat": 3.0}, {"branch": 1, "at": "q = (1/5, 0, 0)", "equivalent_wavevectors": 2, "frequency_cm-1": 20, "speed_km_per_s": 2.7, "lifetime_ps": 91, "percent_of_heat": 2.7}, {"branch": 3, "at": "q = (0, 1/5, 0)", "equivalent_wavevectors": 2, "frequency_cm-1": 37, "speed_km_per_s": 4.8, "lifetime_ps": 25, "percent_of_heat": 2.6}, {"branch": 3, "at": "q = (1/5, 0, −1/5)", "equivalent_wavevectors": 2, "frequency_cm-1": 42, "speed_km_per_s": 5.0, "lifetime_ps": 23, "percent_of_heat": 2.5}, {"branch": 1, "at": "q = (0, 1/5, 1/5)", "equivalent_wavevectors": 4, "frequency_cm-1": 25, "speed_km_per_s": 2.6, "lifetime_ps": 48, "percent_of_heat": 2.4}, {"branch": 3, "at": "q = (1/5, 0, 0)", "equivalent_wavevectors": 2, "frequency_cm-1": 30, "speed_km_per_s": 4.1, "lifetime_ps": 34, "percent_of_heat": 2.4}], "heat_capacity_weighted_anharmonic_linewidth_percent_of_frequency": 2.5, "cubic_forces_at_classical_thermal_displacements_percent_of_harmonic": 15, "four_phonon_percent_of_heat_carrying_phonons_scattering": 4, "tunnelling_percent_of_conductivity": 10}, "ground_state": {"method": "r²SCAN", "program": "dft", "energy_above_hull_meV_per_atom": 68, "magnetic_order": "none"}, "notes_on_the_results": {"notes": ["The conductivity would be 4% higher without four-phonon scattering, and unchanged in the relaxation-time approximation.", "Our own correction for the longest sound waves, which phono3py's mesh samples poorly, gives 17% of the conductivity.", "The grains' walls are taken to scatter every phonon. The conductivity in grains includes 0.41 W/(m K) of tunnelling, which was calculated again with the walls' scattering added to the modes' widths. The values by axis within one grain include tunnelling.", "Tunnelling isn't calculated again for the mean values without four-phonon scattering and with one isotope of each element, but is held at 0.40 W/(m K).", "By the fitted force constants, the lowest optical mode at Γ is 74 cm⁻¹, moving the atoms mostly along b, with 54% of its kinetic energy on Ta, 30% on Sr (27% on Sr2) and 16% on O; and the lowest mode of the waves that double the cell, at q = (1/2, 1/2, 0), is 42 cm⁻¹, with 47% of its kinetic energy on Ta, 36% on Sr (20% on Sr2 and 16% on Sr1) and 17% on O. A mode can be low because its atoms are heavy, so these shares needn't show which atom is held most loosely.", "A separate calculation of its harmonic spectrum, by frozen waves, found no imaginary mode at its own wavevectors.", "The remaining notes are on the crystal's structure and ground state.", "The crystal's relaxation moved far from the starting structure."]}, "run_times": {"this_property": ["Drawing of randomly displaced supercells: 3 s on 4 vCPUs (Intel Xeon).", "r²SCAN single point, 6 runs (130 atoms): from 3 s (4 k-points) to 3 s (6 k-points) on one H100 GPU, summing to 18 s.", "r²SCAN single point, 48 runs: from 8 s (78 atoms, 4 k-points) to 39 s (130 atoms, 4 k-points) on 16 vCPUs (AMD EPYC), summing to 13 min.", "r²SCAN single point, 20 runs: from 19 s (78 atoms, 4 k-points) to 3.3 min (130 atoms, 2 k-points) on 4 vCPUs, summing to 18 min.", "r²SCAN DFPT permittivity and Born charges with their ground state (26 atoms, 30 k-points, further k-points of its own for the field's response): 49 s on 4 vCPUs (Intel Xeon).", "phono3py and FourPhonon, phonon Boltzmann transport with three-phonon scattering and randomly sampled four-phonon processes, after a fit of force constants to given forces (26 atoms, 250 three-phonon q-points): 8.8 min on 16 vCPUs (AMD EPYC).", "Together these used 7.1 vCPU-hours and 18 s of an H100."]}}